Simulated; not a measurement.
{"formula": "NaLiY2Cl8", "space_group": "Cmmm", "property": "effective masses", "method": {"name": "r²SCAN+rVV10 without spin–orbit coupling or phonons, as the bare bands' conductivity masses, averaged over each edge's carriers at 300 K", "program": "The DFT code and BoltzTraP2 26.3.1", "known_error": "In our tests against HSE06 with spin–orbit coupling, r²SCAN's mean masses were 8% off for the electrons of 12 semiconductors and 13% off for the holes of nine, which were mostly too light."}, "notes": ["A carrier's mass is the harmonic mean over directions.", "The distance to the next band is the least at one k-point, among the states within 0.1 eV of the edge.", "The remaining notes are on the crystal's structure and ground state.", "The gap of a halide in r²SCAN+rVV10 is typically 25 to 35% too narrow, by our tests."], "values": {"electron_mass_mₑ": 1.5, "electron_masses_by_direction_mₑ": {"along c": 0.56, "along b": 7.0, "along a": 10}, "electron_density_of_states_mass_mₑ": 2.8, "effective_density_of_conduction_states_at_300_K_per_cm3": 1.2e+20, "conduction_bottom_at": "Γ", "distance_to_the_next_conduction_band_eV": 0.72, "hole_mass_mₑ": 2.3, "hole_masses_by_direction_mₑ": {"along a": 1.9, "along b": 2.5, "along c": 2.6}, "hole_density_of_states_mass_mₑ": 2.1, "effective_density_of_valence_states_at_300_K_per_cm3": 7.9e+19, "valence_top_at": "Γ", "distance_to_the_next_valence_band_eV": 0.17}, "structure": {"cell": {"a": 8.591, "b": 9.021, "c": 8.028}, "sites": [["Na", "2a", 0, 0, 0], ["Li", "2d", 0, 0, 0.5], ["Y", "4l", 0, 0.5, 0.254], ["Cl", "4i", 0, 0.3079, 0], ["Cl", "4j", 0, 0.3012, 0.5], ["Cl", "8o", 0.199, 0, 0.265]], "relaxed_in": "r²SCAN+rVV10", "starting_structure": "a calculated one from the Alexandria database"}, "ground_state": {"method": "r²SCAN+rVV10", "program": "dft", "energy_above_hull_meV_per_atom": 30, "magnetic_order": "none"}, "run_times": {"this_property": ["r²SCAN+rVV10 single point with band energies, 5 runs (12 atoms, 32 k-points): from 7 s (bands at 42 k-points) to 22 s (bands at 320 k-points) on 16 vCPUs (Intel Xeon), summing to 60 s.", "BoltzTraP2, band interpolation and Boltzmann transport (12 atoms, 7 bands, 459 irreducible k-points): 4 s on 4 vCPUs (AMD EPYC).", "Together these used 16 vCPU-minutes."]}}